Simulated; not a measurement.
{"formula": "RbLiLa2Se4", "space_group": "Cmcm", "property": "lattice thermal conductivity", "of": {"temperature_K": 300}, "method": {"name": "the phonons' Boltzmann equation with three-phonon, four-phonon and isotope scattering, and wave-like tunnelling between branches, on forces from r²SCAN+rVV10", "program": "The DFT code, phono3py 4.13 and FourPhonon 1.3, with our own scripts for the force constants", "known_error": "In our test of r²SCAN near 300 K on 44 crystals that are bonded in three dimensions, it lay typically 13% above single crystals' measured values and 50% above polycrystals', and one in ten was off by a factor of 2."}, "notes": ["The crystal is taken as perfectly ordered, and any mixing of its elements on one kind of site, as in a solid solution, would usually lower the conductivity, and greatly if their masses differ widely.", "The conductivity is a mean over directions, for the perfect lattice as it is at 0 K, whether or not that survives to this temperature.", "The force constants were fitted to the forces in 86 randomly displaced supercells, with Born charges found by perturbation theory with r²SCAN.", "The strongest bonds set the cubic forces' share, which says little of a loosely held atom.", "The carriers' medians are weighted by the heat that each mode carries, and that of the free path needn't be the product of the other two. These medians follow whichever modes still carry the heat, so more scattering can raise them.", "Branches are counted from the lowest at each wavevector.", "The phonons' mesh has 650 wavevectors, and a listed mode's share of the heat is that of all its equivalent wavevectors together. The modes nearest Γ also stand for the longer waves that the mesh misses, so their shares, and those of the lowest frequencies, depend on the mesh. The four-phonon rates are sampled at random, so the lifetime and share of a mode that is scattered mostly that way can be far off.", "Tunnelling between branches is in the conductivity, and is left out of the shares of the heat and of the medians.", "An element's sites are numbered in the order in which the structure lists them.", "Wavevectors q are in the reciprocal axes of the conventional cell.", "The remaining notes are on the crystal's structure and ground state.", "The gap in r²SCAN+rVV10 is typically 20 to 30% too narrow, by our tests."], "structure": {"cell": {"a": 4.391, "b": 14.599, "c": 14.989}, "sites": [["Rb", "4c", 0, 0.1078, 0.25], ["Li", "4c", 0, 0.8358, 0.25], ["La", "8f", 0, 0.3662, 0.0606], ["Se", "4a", 0, 0, 0], ["Se", "4c", 0, 0.4253, 0.25], ["Se", "8f", 0, 0.2624, 0.6113]], "relaxed_in": "r²SCAN+rVV10", "starting_structure": "a calculated one from the Alexandria database"}, "values": {"conductivity_W_per_m_K": 1.8, "conductivity_by_axis_W_per_m_K": {"a": 2.5, "b": 1.4, "c": 1.5}, "isotopically_pure_conductivity_W_per_m_K": 1.8, "conductivity_in_100_nm_grains_W_per_m_K": 1.4, "conductivity_by_axis_within_one_100_nm_grain_W_per_m_K": {"a": 1.9, "b": 1.0, "c": 1.1}, "frequency_below_which_heat_is_carried_in_100_nm_grains_cm-1": {"50%": 49, "90%": 118}, "percent_of_heat_by_the_lowest_three_branches_in_100_nm_grains": 41, "lattice_thermal_diffusivity_mm2_per_s": 1.4, "isochoric_heat_capacity_MJ_per_m3_K": 1.31, "heat_carriers": {"median_free_path_nm": 22, "median_speed_km_per_s": 1.7, "median_lifetime_ps": 11, "percent_of_heat_capacity_that_carries_half_the_heat": 1.6}, "frequency_below_which_heat_is_carried_cm-1": {"50%": 39, "90%": 103}, "percent_of_heat_by_frequency_cm-1": {"0 to 20": 23, "20 to 40": 29, "40 to 60": 15, "60 to 80": 15, "80 to 100": 8, "100 to 120": 3, "120 to 140": 1, "140 to 160": 2, "over 160": 4}, "percent_of_heat_by_branch": {"1": 20, "2": 20, "3": 12, "4": 6, "5": 6, "6": 2, "7 to 48": 34}, "modes_that_carry_the_most_heat": [{"branch": 1, "at": "q = (0, 1/5, 1/5)", "equivalent_wavevectors": 4, "frequency_cm-1": 11, "speed_km_per_s": 1.7, "lifetime_ps": 170, "percent_of_heat": 2.3}, {"branch": 2, "at": "q = (1/13, 1/5, 0)", "equivalent_wavevectors": 4, "frequency_cm-1": 15, "speed_km_per_s": 2.0, "lifetime_ps": 99, "percent_of_heat": 2.2}, {"branch": 3, "at": "q = (0, 1/5, 0)", "equivalent_wavevectors": 2, "frequency_cm-1": 15, "speed_km_per_s": 3.4, "lifetime_ps": 71, "percent_of_heat": 2.1}, {"branch": 2, "at": "q = (1/13, 1/5, 1/5)", "equivalent_wavevectors": 8, "frequency_cm-1": 18, "speed_km_per_s": 2.0, "lifetime_ps": 47, "percent_of_heat": 1.9}, {"branch": 3, "at": "q = (0, 0, 1/5)", "equivalent_wavevectors": 2, "frequency_cm-1": 16, "speed_km_per_s": 3.4, "lifetime_ps": 60, "percent_of_heat": 1.8}, {"branch": 2, "at": "q = (1/13, 0, 1/5)", "equivalent_wavevectors": 4, "frequency_cm-1": 16, "speed_km_per_s": 2.1, "lifetime_ps": 70, "percent_of_heat": 1.8}, {"branch": 1, "at": "q = (1/13, 1/5, 1/5)", "equivalent_wavevectors": 8, "frequency_cm-1": 17, "speed_km_per_s": 2.0, "lifetime_ps": 43, "percent_of_heat": 1.7}, {"branch": 3, "at": "q = (0, 1/5, 1/5)", "equivalent_wavevectors": 4, "frequency_cm-1": 22, "speed_km_per_s": 3.1, "lifetime_ps": 28, "percent_of_heat": 1.3}], "heat_capacity_weighted_anharmonic_linewidth_percent_of_frequency": 1.9, "cubic_forces_at_classical_thermal_displacements_percent_of_harmonic": 21, "four_phonon_percent_of_heat_carrying_phonons_scattering": 16, "tunnelling_percent_of_conductivity": 7}, "ground_state": {"method": "r²SCAN+rVV10", "program": "dft", "energy_above_hull_meV_per_atom": 4, "magnetic_order": "none"}, "notes_on_the_results": {"notes": ["The conductivity would be 25% higher without four-phonon scattering, and 1% lower in the relaxation-time approximation.", "Our own correction for the longest sound waves, which phono3py's mesh samples poorly, gives 9% of the conductivity.", "The grains' walls are taken to scatter every phonon. The conductivity in grains includes 0.12 W/(m K) of tunnelling, which was calculated again with the walls' scattering added to the modes' widths. The values by axis within one grain include tunnelling.", "Tunnelling isn't calculated again for the mean values without four-phonon scattering and with one isotope of each element, but is held at 0.12 W/(m K).", "By the fitted force constants, the lowest optical mode at Γ is 26 cm⁻¹, with 50% of its kinetic energy on Se (28% on Se1 and 20% on Se3), 37% on La and 13% on Rb; and the lowest mode of the waves that double the cell, at q = (0, 0, 1/2), is 18 cm⁻¹, moving the atoms mostly along b, with 47% of its kinetic energy on Se (22% on Se3 and 16% on Se1) and 42% on La. Under 40 cm⁻¹ the fit can be off by tens of cm⁻¹, and can hide a weak instability. A mode can be low because its atoms are heavy, so these shares needn't show which atom is held most loosely.", "A separate calculation of its harmonic spectrum, by frozen waves, found no imaginary mode at its own wavevectors."]}, "run_times": {"this_property": ["Drawing of randomly displaced supercells: 1 s on 4 vCPUs (AMD EPYC).", "r²SCAN+rVV10 single point, 90 runs: from 8 s (48 atoms, 4 k-points) to 2.9 min (80 atoms, 12 k-points) on 16 vCPUs, summing to 47 min.", "r²SCAN DFPT permittivity and Born charges with their ground state (16 atoms, 40 k-points, further k-points of its own for the field's response): 33 s on 16 vCPUs (AMD EPYC).", "phono3py and FourPhonon, phonon Boltzmann transport with three-phonon scattering and randomly sampled four-phonon processes, after a fit of force constants to given forces (16 atoms, 650 three-phonon q-points): 4.2 min on 16 vCPUs (AMD EPYC).", "Together these used 14 vCPU-hours."]}}